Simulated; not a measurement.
{"formula": "ScAu2", "space_group": "I4/mmm", "property": "relaxed structure and ground state", "method": {"name": "optB86b-vdW", "program": "VASP 6.6.1", "in_general": "The crystal is relaxed with density functional theory in VASP, a plane-wave PAW code, using optB86b-vdW, a nonlocal van der Waals functional, with spin. DFT starts from a learned potential's guess (PET-MAD or PET-OMat) where that lies near the starting structure, and from the starting structure too where the guess goes far. A few collinear magnetic orders are tried wherever a moment survives, and the relaxation keeps the starting symmetry unless such an order lowers it. All this is at 0 K, for perfectly ordered crystals, without zero-point energy, spin–orbit coupling or a Hubbard U. VASP gives the energies, forces and stresses, and our own optimiser moves the atoms and the cell, with the stress corrected for the finite cutoff."}, "values": {"volume_Å3_per_atom": 18.2, "density_g_per_cm3": 13.35, "formation_energy_eV_per_atom": -0.865, "band_gap_eV": 0.0, "magnetic_order": "none"}, "structure": {"cell": {"a": 3.533, "c": 8.749}, "sites": [["Sc", "2a", 0, 0, 0], ["Au", "4e", 0, 0, 0.3369]], "relaxed_in": "optB86b-vdW", "starting_structure": "a calculated one from the Materials Project", "before_relaxation": {"space_group": "I4/mmm", "cell": {"a": 3.544, "c": 8.777}, "sites": [["Sc", "2a", 0, 0, 0], ["Au", "4e", 0, 0, 0.3369]]}}, "notes_on_the_results": {"notes": ["Relaxed ScAu₂: space group I4/mmm, 3 atoms in the primitive cell, 18.20 Å³ per atom, 13.35 g/cm³", "Neighbours: Sc has 10 Au (8 at 2.88 and 2 at 2.95 Å) and 4 Sc at 3.53 Å. Au has 5 Au (1 at 2.85 and 4 at 2.92 Å) and 5 Sc (4 at 2.88 and 1 at 2.95 Å).", "Formation energy: −0.865 eV per atom, from hcp Sc (space group P6_3/mmc) and fcc Au (space group Fm-3m).", "Magnetism: no moments. No lower state came from starting with parallel spins.", "Band gap (optB86b-vdW): none, so it is a metal. The density of states at the Fermi level, averaged over about 0.1 eV, is 0.36 per eV per atom."]}, "run_times": {"this_calculation": ["VASP, optB86b-vdW single point, 3 runs (3 atoms, light settings): from 26 s (512 k-points) to 93 s (75 k-points, spin-polarised) on 16 vCPUs (AMD EPYC), summing to 2.6 min.", "The learned potential PET-OMat, finite-difference Hessian to precondition DFT's relaxation, 2 runs (3 atoms): 9 s each on 4 vCPUs (AMD EPYC).", "VASP, optB86b-vdW relaxation, 2 runs (3 atoms, 3 steps): 1.8 min (400 k-points) and 2.7 min (1,944 k-points) on 16 vCPUs (AMD EPYC).", "VASP, optB86b-vdW single point with band energies (3 atoms, 864 k-points, bands at 184 k-points): 54 s on 16 vCPUs (AMD EPYC).", "Together these used 2.2 vCPU-hours."]}}